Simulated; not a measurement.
{"series": "Sn on N in GaN", "what_changes": "the dopant's concentration, and with it the shape of its ordered array", "about": "These values are gathered from the members' own records, and the series may have further members that aren't given here. A pair of members is compared in the methods that have both. The methods disagree on it if two put it in opposite orders, each by more than any stated margin, and it's otherwise too close to tell if one is within that margin. Signs are counted likewise. A percentage is null where the mean size is within the margin. Agreement between methods doesn't show that they're right.", "quantities": [{"quantity": "free electrons for each dopant, with holes negative", "methods_and_checks": ["Plane-wave PAW calculations in VASP 6.6.1 (our patched build) of ordered supercells with the undoped lattice, on r²SCAN's structures (with rVV10 in a layered host), with no spin–orbit coupling. Our own script unfolds their bands onto the host's."], "members": [{"member": "1.39% of the N sites (6.1×10²⁰ cm⁻³)", "note": "In r²SCAN, TASK and LAK it has a moment.", "r²SCAN": 0.0, "TASK": 0.0, "LAK": 0.0}, {"member": "2.78% of the N sites (1.2×10²¹ cm⁻³)", "note": "In HSE06, r²SCAN, TASK and LAK it has a moment.", "HSE06": 0.0, "r²SCAN": 0.0, "TASK": 0.0, "LAK": 0.0}, {"member": "6.25% of the N sites (2.7×10²¹ cm⁻³)", "note": "In HSE06 it has a moment. ", "HSE06": 0.0, "r²SCAN": 0.0, "TASK": 0.0, "LAK": 0.0}], "agreement": {"margin": 0.15, "all methods": {"on_each_member's_sign": {"agree": 0, "disagree": 0, "too_close_to_tell": 3}, "on_each_pair's_order": {"agree": 0, "disagree": 0, "too_close_to_tell": 3}}, "TASK against r²SCAN": {"on_each_member's_sign": {"agree": 0, "disagree": 0, "too_close_to_tell": 3}, "on_each_pair's_order": {"agree": 0, "disagree": 0, "too_close_to_tell": 3}, "mean_difference": 0.0, "mean_absolute_difference_as_percent_of_the_mean_size": null, "mean_absolute_difference_in_changes_between_members_as_percent_of_their_mean_size": null}, "LAK against r²SCAN": {"on_each_member's_sign": {"agree": 0, "disagree": 0, "too_close_to_tell": 3}, "on_each_pair's_order": {"agree": 0, "disagree": 0, "too_close_to_tell": 3}, "mean_difference": 0.0, "mean_absolute_difference_as_percent_of_the_mean_size": null, "mean_absolute_difference_in_changes_between_members_as_percent_of_their_mean_size": null}, "HSE06 against r²SCAN": {"on_each_member's_sign": {"agree": 0, "disagree": 0, "too_close_to_tell": 2}, "on_each_pair's_order": {"agree": 0, "disagree": 0, "too_close_to_tell": 1}, "mean_difference": 0.0, "mean_absolute_difference_as_percent_of_the_mean_size": null, "mean_absolute_difference_in_changes_between_members_as_percent_of_their_mean_size": null}}}, {"quantity": "the change in the gap between the host's band edges, at the undoped lattice, in eV", "methods_and_checks": ["Plane-wave PAW calculations in VASP 6.6.1 (our patched build) of ordered supercells with the undoped lattice, on r²SCAN's structures (with rVV10 in a layered host), with no spin–orbit coupling. Our own script unfolds their bands onto the host's. None of these functionals has the carriers' dynamical screening, which narrows a real doped crystal's gap, and only the hybrid has part of their exchange. The gap's narrowing by carriers missed our check: for Si in β-Ga₂O₃ and Zn in GaAs, HSE06 gave only about 12% of that inferred from measurements, and the meta-GGAs about 5%. For 11 isovalent dopants in tetrahedral hosts and In₂O₃, HSE06's change of gap, with the lattice free, always had the measured sign, and a median error of 0.02 eV, or 18% (15 to 34% in the meta-GGAs). It missed our check on the differences between one host's dopants. The array's shape matters. For 147 dopants in two shapes of cell, scaled to one concentration, r²SCAN's change of gap differed by a median of 0.012 eV (28% of it), and for one in ten by over 0.04 eV, or more than its own size. The edges are the host's own, at Γ and at Γ, and each is the mean of any states that the dopant splits, at one k-point of the cell. Its own states, a split-off one or another valley may lie further into the gap."], "members": [{"member": "1.39% of the N sites (6.1×10²⁰ cm⁻³)", "note": "In r²SCAN, TASK and LAK it has a moment.", "r²SCAN": 0.097, "TASK": 0.09, "LAK": 0.092}, {"member": "2.78% of the N sites (1.2×10²¹ cm⁻³)", "note": "In HSE06, r²SCAN, TASK and LAK it has a moment.", "HSE06": 0.179, "r²SCAN": 0.187, "TASK": 0.169, "LAK": 0.179}, {"member": "6.25% of the N sites (2.7×10²¹ cm⁻³)", "note": "In HSE06 it has a moment. ", "HSE06": 0.036, "r²SCAN": 0.073, "TASK": -0.023, "LAK": 0.032}], "agreement": {"margin": 0.01, "all methods": {"on_each_member's_sign": {"agree": 2, "disagree": 1}, "on_each_pair's_order": {"agree": 3, "disagree": 0}}, "TASK against r²SCAN": {"on_each_member's_sign": {"agree": 2, "disagree": 1}, "on_each_pair's_order": {"agree": 3, "disagree": 0}, "mean_difference": -0.0403, "mean_absolute_difference_as_percent_of_the_mean_size": 33.9, "mean_absolute_difference_in_changes_between_members_as_percent_of_their_mean_size": 78.1}, "LAK against r²SCAN": {"on_each_member's_sign": {"agree": 3, "disagree": 0}, "on_each_pair's_order": {"agree": 3, "disagree": 0}, "mean_difference": -0.018, "mean_absolute_difference_as_percent_of_the_mean_size": 15.1, "mean_absolute_difference_in_changes_between_members_as_percent_of_their_mean_size": 31.6}, "HSE06 against r²SCAN": {"on_each_member's_sign": {"agree": 2, "disagree": 0}, "on_each_pair's_order": {"agree": 1, "disagree": 0}, "mean_difference": -0.0225, "mean_absolute_difference_as_percent_of_the_mean_size": 17.3, "mean_absolute_difference_in_changes_between_members_as_percent_of_their_mean_size": 25.4}}}, {"quantity": "the change in the gap once the lattice is free, in eV", "methods_and_checks": ["Plane-wave PAW calculations in VASP 6.6.1 (our patched build) of ordered supercells with the undoped lattice, on r²SCAN's structures (with rVV10 in a layered host), with no spin–orbit coupling. Our own script unfolds their bands onto the host's. None of these functionals has the carriers' dynamical screening, which narrows a real doped crystal's gap, and only the hybrid has part of their exchange. The gap's narrowing by carriers missed our check: for Si in β-Ga₂O₃ and Zn in GaAs, HSE06 gave only about 12% of that inferred from measurements, and the meta-GGAs about 5%. For 11 isovalent dopants in tetrahedral hosts and In₂O₃, HSE06's change of gap, with the lattice free, always had the measured sign, and a median error of 0.02 eV, or 18% (15 to 34% in the meta-GGAs). It missed our check on the differences between one host's dopants. The array's shape matters. For 147 dopants in two shapes of cell, scaled to one concentration, r²SCAN's change of gap differed by a median of 0.012 eV (28% of it), and for one in ten by over 0.04 eV, or more than its own size. The edges are the host's own, at Γ and at Γ, and each is the mean of any states that the dopant splits, at one k-point of the cell. Its own states, a split-off one or another valley may lie further into the gap. To that is added the undoped host's change of gap, in r²SCAN, under the strain that would free the doped cell."], "members": [{"member": "1.39% of the N sites (6.1×10²⁰ cm⁻³)", "note": "In r²SCAN, TASK and LAK it has a moment.", "r²SCAN": -0.014, "TASK": -0.021, "LAK": -0.018}, {"member": "2.78% of the N sites (1.2×10²¹ cm⁻³)", "note": "In HSE06, r²SCAN, TASK and LAK it has a moment.", "HSE06": -0.042, "r²SCAN": -0.034, "TASK": -0.052, "LAK": -0.042}, {"member": "6.25% of the N sites (2.7×10²¹ cm⁻³)", "note": "In HSE06 it has a moment. ", "HSE06": -0.492, "r²SCAN": -0.456, "TASK": -0.551, "LAK": -0.497}], "agreement": {"margin": 0.01, "all methods": {"on_each_member's_sign": {"agree": 3, "disagree": 0}, "on_each_pair's_order": {"agree": 3, "disagree": 0}}, "TASK against r²SCAN": {"on_each_member's_sign": {"agree": 3, "disagree": 0}, "on_each_pair's_order": {"agree": 3, "disagree": 0}, "mean_difference": -0.04, "mean_absolute_difference_as_percent_of_the_mean_size": 23.8, "mean_absolute_difference_in_changes_between_members_as_percent_of_their_mean_size": 19.9}, "LAK against r²SCAN": {"on_each_member's_sign": {"agree": 3, "disagree": 0}, "on_each_pair's_order": {"agree": 3, "disagree": 0}, "mean_difference": -0.0177, "mean_absolute_difference_as_percent_of_the_mean_size": 10.5, "mean_absolute_difference_in_changes_between_members_as_percent_of_their_mean_size": 8.4}, "HSE06 against r²SCAN": {"on_each_member's_sign": {"agree": 2, "disagree": 0}, "on_each_pair's_order": {"agree": 1, "disagree": 0}, "mean_difference": -0.022, "mean_absolute_difference_as_percent_of_the_mean_size": 9.0, "mean_absolute_difference_in_changes_between_members_as_percent_of_their_mean_size": 6.6}}}, {"quantity": "the lattice's mean linear strain over the dopants' density, in Å³", "methods_and_checks": ["r²SCAN in VASP 6.6.1 (our patched build): the stress of an ordered supercell, relaxed at the undoped lattice, over the host's stiffness. Against measured lattices, for 17 dopants in Si, Ge, diamond, GaAs, GaSb and two oxides, the median error in the strain over the dopants' density was 0.25 Å³, or 9%, with every sign right, which passed our check. In those oxides, Nb's in SrTiO₃ was 1% too large, and Sn's in In₂O₃ 37% too small. It has no layered host."], "members": [{"member": "1.39% of the N sites (6.1×10²⁰ cm⁻³)", "note": "In r²SCAN, TASK and LAK it has a moment.", "r²SCAN": 8.16}, {"member": "2.78% of the N sites (1.2×10²¹ cm⁻³)", "note": "In HSE06, r²SCAN, TASK and LAK it has a moment.", "r²SCAN": 8.17}, {"member": "6.25% of the N sites (2.7×10²¹ cm⁻³)", "note": "In HSE06 it has a moment. ", "r²SCAN": 8.33}]}]}